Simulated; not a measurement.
{"material": "WIr on ZnO(0001)", "family": "contacts to zinc oxide and gallium oxide", "design": {"semiconductor": "ZnO", "face": "(0001)", "contact": "WIr"}, "name": "WIr on ZnO(0001)", "semiconductor": "ZnO", "semiconductor_face": "(0001)", "contact": "WIr", "contact_structure": "relaxed from COD 1523681", "contact_space_group": "Pmma", "spin": "none, so any magnetic order is left out", "terminating_element": null, "segregated_element": null, "method": "Periodic cells of alternating semiconductor and contact, each with two interfaces and its own orientation of the contact, which takes the strain. The learned potential PET-MAD chose each cell's endings and arrangement. Our DFT code then relaxed all but the semiconductor's middle in r²SCAN (PAW, 480 eV). A barrier joins r²SCAN's Fermi level to the bulk's HSE06 band edges through the electrostatic potential in that middle, with spin–orbit coupling in the valence edge. It is the named face's, and the interface energy is the mean of that face's and the opposite one's. The interface energy is against the bulk semiconductor and the strained contact, whose strain energy is the learned potential's, at the chemical potentials given, which are in the middle of any range that is left free, and against the pure element for any added atoms. That with no reservoir has each cell at the potentials that favour it least, of those that the two crystals allow. A relaxation has settled once its forces are under 0.12 eV/Å and the next step promises under 0.03 eV, or once they are under 0.35 eV/Å and two steps have gained under 0.03 eV.", "check_against_measurements": {"summary": "This method failed its comparison with measurements on such contacts. Against published electron barriers of 28 contacts on ZnO and β-Ga₂O₃, it was 0.57 eV off (root mean square), and 0.28 eV too low on average. The difference between two contacts was 0.75 eV off, which is worse than the 0.25 eV of predicting none, as it makes barriers vary with the metal far more than measured ones do. Compounds and interface energies are unchecked. That comparison came before the search was made to favour stoichiometric faces, and a rerun of most of its cases was still worse than predicting none. The calculated gaps of ZnO and β-Ga₂O₃ are only 2.50 and 4.19 eV, against a measured 3.35 (as quoted in Allen's thesis, University of Canterbury, 2008) and 4.88 (as quoted by Mock et al., Physical Review B 96, 245205, 2017), so hole barriers are probably too low. So these values are this method's, and aren't known to be a real contact's.", "properties": {}}, "notes": ["on this polar face the barrier is rough, as the potential's slope in the semiconductor's middle is followed in a straight line to the face", "every interface is clean and at 0 K; the search lets the outer 3 to 4 Å of each crystal mix, which for a reactive metal can take up most or all of the contact, as that may be only 11 Å thick", "the search is short and can miss the lowest arrangement, and the barriers have no image lowering or band bending", "the k-mesh is shifted to leave out the zone's centre, so states at a band's very edge aren't sampled; a negative barrier means that the Fermi level lies in the band, and its size is rough", "VASP supplied the band edges' small steps from the k-mesh to the true extrema, and the spin–orbit shift", "in choosing the cells, any more or less O than a stoichiometric face has was priced at whichever end of the semiconductor's range of chemical potentials favours it least", "the search could add or remove outer atoms, so the element that meets the contact needn't be the one that usually ends this face"], "caution": "Some of these results are doubtful; see the notes after them.", "electron_barrier_eV": -0.47, "hole_barrier_eV": 2.97, "hse06_band_gap_eV": 2.5, "interface_energy_J_per_m2": 2.36, "interface_energy_with_no_reservoir_J_per_m2": 2.36, "values_are": "means over the cells", "cells_without_a_result": 0, "barrier_standard_error_eV": 0.24, "barrier_standard_error_is": "from these cells' scatter", "chemical_potentials_against_the_elements_eV": {"Zn": -1.64, "O": -1.64, "W": -0.3, "Ir": -0.3}, "cells": [{"contact_face": "(101)", "contact_strains_percent": [1.4, -1.4], "area_angstrom2": 36.3, "formula": "Ir16O36W16Zn36", "electron_barrier_eV": -0.23, "hole_barrier_eV": 2.73, "interface_energy_J_per_m2": 2.33, "rough_electron_barrier_at_the_opposite_face_eV": 0.21, "k_mesh": [6, 4, 1], "largest_force_eV_per_angstrom": 0.116, "relaxation_settled": true, "thickest_mixed_layer_angstrom": 1.0, "contact_atoms": 32, "contact_atoms_over_3.6_angstrom_from_the_semiconductors": 17, "structure_from_the_learned_potential": {"lattice_angstrom": [[0.0, 5.61, 0.0], [-6.478, 0.0, 0.0], [-0.909, -0.974, 37.462]], "species": ["W", "W", "Ir", "Ir", "Ir", "Ir", "W", "W", "W", "Zn", "O", "O", "O", "O", "Zn", "Zn", "Zn", "O", "O", "O", "O", "Zn", "Zn", "Zn", "Zn", "O", "O", "O", "O", "Zn", "Zn", "Zn", "Zn", "O", "O", "O", "O", "Zn", "Zn", "Zn", "Zn", "O", "O", "O", "O", "Zn", "Zn", "Zn", "Zn", "O", "O", "O", "O", "Zn", "Zn", "Zn", "Zn", "O", "O", "O", "O", "Zn", "Zn", "Zn", "Zn", "Zn", "Zn", "O", "O", "O", "Zn", "O", "Zn", "Zn", "O", "O", "O", "O", "W", "Zn", "Zn", "Zn", "Ir", "Ir", "Ir", "Ir", "W", "W", "W", "W", "Ir", "Ir", "Ir", "Ir", "W", "W", "W", "W", "Ir", "Ir", "Ir", "Ir", "W", "W"], "cartesian_positions_angstrom": [[-3.451, 0.134, -15.663], [-3.436, 2.943, -15.659], [-1.461, 1.544, -14.464], [-1.464, 4.336, -14.427], [-5.115, 1.53, -13.946], [-5.112, 4.36, -13.947], [-3.096, 0.209, -12.772], [-3.238, 2.94, -12.736], [-0.304, 0.11, -12.588], [-0.261, 2.884, -12.508], [-1.706, 2.922, -11.16], [-4.269, 3.032, -11.055], [-3.231, 0.091, -10.824], [-0.046, 5.482, -10.763], [-4.843, 4.627, -10.11], [-1.653, 4.533, -10.051], [-3.048, 1.904, -9.983], [-4.853, 4.672, -8.204], [-1.649, 4.663, -8.169], [-3.211, 1.873, -8.113], [-6.479, 1.884, -8.108], [-0.003, 0.058, -7.561], [-4.906, 2.781, -7.528], [-1.545, 2.784, -7.462], [-3.258, 5.597, -7.476], [-3.244, 0.003, -5.534], [-4.85, 2.811, -5.546], [-0.001, -0.01, -5.568], [-1.622, 2.813, -5.504], [-4.872, 4.67, -4.902], [0.01, 1.859, -4.913], [-1.613, 4.684, -4.898], [-3.244, 1.879, -4.899], [-4.858, 4.675, -2.929], [0.0, 1.87, -2.929], [-1.619, 4.675, -2.929], [-3.239, 1.87, -2.929], [-3.239, 0.0, -2.296], [-4.858, 2.805, -2.296], [0.0, 0.0, -2.296], [-1.619, 2.805, -2.296], [-3.239, 0.0, -0.316], [-4.858, 2.805, -0.316], [0.0, 0.0, -0.316], [-1.619, 2.805, -0.316], [-4.858, 4.675, 0.316], [0.0, 1.87, 0.316], [-1.619, 4.675, 0.316], [-3.239, 1.87, 0.316], [-4.858, 4.675, 2.296], [0.0, 1.87, 2.296], [-1.619, 4.675, 2.296], [-3.239, 1.87, 2.296], [-3.239, 0.0, 2.929], [-4.858, 2.805, 2.929], [0.0, 0.0, 2.929], [-1.619, 2.805, 2.929], [-3.223, -0.004, 4.922], [-4.846, 2.803, 4.949], [-0.017, -0.014, 4.928], [-1.628, 2.82, 4.908], [-4.851, 4.699, 5.5], [-0.025, 1.868, 5.46], [-1.63, 4.661, 5.566], [-3.208, 1.852, 5.518], [-6.5, 0.02, 8.031], [-4.843, 2.794, 7.811], [-3.182, 1.851, 7.533], [-6.524, 1.881, 7.456], [-1.629, 4.638, 7.584], [-1.614, 2.791, 8.208], [-4.852, 4.714, 7.514], [-3.221, 0.005, 8.246], [-5.001, 4.688, 10.696], [-3.373, 5.619, 10.166], [-1.371, 2.577, 10.352], [0.07, 0.296, 10.055], [-5.048, 2.724, 9.811], [0.256, 1.975, 10.935], [-3.031, 1.862, 11.679], [-2.938, 4.725, 11.83], [-6.985, 4.781, 12.194], [-5.039, 3.342, 12.99], [-5.027, 0.62, 13.09], [-2.081, 3.342, 13.704], [-2.047, 0.588, 13.702], [-6.538, 1.973, 14.79], [-6.514, 4.764, 14.842], [-3.808, 4.781, 15.218], [-3.843, 1.977, 15.207], [-1.832, 3.364, 16.45], [-1.831, 0.568, 16.455], [-5.568, 3.369, 16.905], [-5.567, 0.571, 16.899], [-3.552, 1.969, 18.052], [-3.556, 4.772, 18.048], [-0.843, 1.972, 18.571], [-0.847, 4.775, 18.56], [-5.31, 3.371, 19.711], [-5.312, 0.565, 19.708], [-2.576, 3.367, 20.198], [-2.575, 0.57, 20.192], [-0.568, 1.971, 21.359], [-0.589, 4.775, 21.327]]}, "structure_relaxed_in_r2scan": {"lattice_angstrom": [[0.0, 5.61, 0.0], [-6.478, 0.0, 0.0], [-0.78, -0.859, 37.475]], "species": ["W", "W", "Ir", "Ir", "Ir", "Ir", "W", "W", "W", "Zn", "O", "O", "O", "O", "Zn", "Zn", "Zn", "O", "O", "O", "O", "Zn", "Zn", "Zn", "Zn", "O", "O", "O", "O", "Zn", "Zn", "Zn", "Zn", "O", "O", "O", "O", "Zn", "Zn", "Zn", "Zn", "O", "O", "O", "O", "Zn", "Zn", "Zn", "Zn", "O", "O", "O", "O", "Zn", "Zn", "Zn", "Zn", "O", "O", "O", "O", "Zn", "Zn", "Zn", "Zn", "Zn", "Zn", "O", "O", "O", "Zn", "O", "Zn", "Zn", "O", "O", "O", "O", "W", "Zn", "Zn", "Zn", "Ir", "Ir", "Ir", "Ir", "W", "W", "W", "W", "Ir", "Ir", "Ir", "Ir", "W", "W", "W", "W", "Ir", "Ir", "Ir", "Ir", "W", "W"], "cartesian_positions_angstrom": [[-3.468, 0.148, -15.628], [-3.496, 2.952, -15.662], [-1.494, 1.578, -14.437], [-1.49, 4.338, -14.408], [-5.141, 1.551, -13.954], [-5.156, 4.372, -13.962], [-3.16, 0.188, -12.755], [-3.247, 2.993, -12.711], [-0.341, 0.135, -12.594], [-0.264, 2.901, -12.502], [-1.708, 2.927, -11.142], [-4.218, 3.067, -11.015], [-3.205, 0.11, -10.801], [-0.092, 5.48, -10.755], [-4.878, 4.666, -10.149], [-1.675, 4.535, -10.042], [-2.996, 1.915, -9.975], [-4.858, 4.676, -8.218], [-1.649, 4.657, -8.142], [-3.206, 1.869, -8.097], [-6.477, 1.884, -8.079], [-0.003, 0.052, -7.569], [-4.895, 2.791, -7.546], [-1.546, 2.785, -7.45], [-3.266, 5.594, -7.483], [-3.246, -0.002, -5.529], [-4.846, 2.811, -5.546], [0.001, -0.014, -5.561], [-1.62, 2.809, -5.484], [-4.871, 4.667, -4.906], [0.017, 1.858, -4.923], [-1.613, 4.685, -4.903], [-3.245, 1.875, -4.904], [-4.858, 4.675, -2.929], [0.0, 1.87, -2.929], [-1.619, 4.675, -2.929], [-3.239, 1.87, -2.929], [-3.239, 0.0, -2.296], [-4.858, 2.805, -2.296], [0.0, 0.0, -2.296], [-1.619, 2.805, -2.296], [-3.239, 0.0, -0.316], [-4.858, 2.805, -0.316], [0.0, 0.0, -0.316], [-1.619, 2.805, -0.316], [-4.858, 4.675, 0.316], [0.0, 1.87, 0.316], [-1.619, 4.675, 0.316], [-3.239, 1.87, 0.316], [-4.858, 4.675, 2.296], [0.0, 1.87, 2.296], [-1.619, 4.675, 2.296], [-3.239, 1.87, 2.296], [-3.239, 0.0, 2.929], [-4.858, 2.805, 2.929], [0.0, 0.0, 2.929], [-1.619, 2.805, 2.929], [-3.237, -0.021, 4.909], [-4.855, 2.786, 4.934], [-0.022, -0.017, 4.902], [-1.636, 2.803, 4.887], [-4.871, 4.686, 5.525], [-0.038, 1.857, 5.503], [-1.628, 4.647, 5.572], [-3.21, 1.84, 5.536], [-6.54, 0.025, 8.132], [-4.858, 2.769, 7.846], [-3.182, 1.83, 7.525], [-6.56, 1.872, 7.471], [-1.619, 4.614, 7.54], [-1.648, 2.81, 8.311], [-4.906, 4.687, 7.51], [-3.226, -0.013, 8.23], [-4.988, 4.486, 10.557], [-3.25, 4.935, 9.996], [-1.334, 2.49, 10.34], [0.036, 0.156, 10.136], [-4.94, 2.356, 9.788], [0.283, 1.971, 11.009], [-3.1, 2.124, 11.912], [-3.073, 4.952, 11.938], [-7.037, 4.946, 12.012], [-5.188, 3.428, 12.933], [-5.067, 0.702, 13.173], [-1.934, 3.498, 13.737], [-1.921, 0.731, 13.704], [-6.474, 2.11, 14.893], [-6.453, 4.902, 14.883], [-3.718, 4.896, 15.215], [-3.749, 2.096, 15.207], [-1.775, 3.498, 16.491], [-1.786, 0.695, 16.472], [-5.513, 3.499, 16.923], [-5.527, 0.693, 16.928], [-3.493, 2.095, 18.055], [-3.504, 4.909, 18.061], [-0.759, 2.093, 18.602], [-0.777, 4.899, 18.591], [-5.224, 3.5, 19.737], [-5.222, 0.697, 19.741], [-2.502, 3.499, 20.226], [-2.501, 0.705, 20.214], [-0.502, 2.105, 21.363], [-0.505, 4.914, 21.356]]}}, {"contact_face": "(100)", "contact_strains_percent": [1.4, 0.6], "area_angstrom2": 27.3, "formula": "Ir14O27W14Zn27", "electron_barrier_eV": -0.72, "hole_barrier_eV": 3.21, "interface_energy_J_per_m2": 2.39, "rough_electron_barrier_at_the_opposite_face_eV": 0.05, "k_mesh": [6, 6, 1], "largest_force_eV_per_angstrom": 0.109, "relaxation_settled": true, "thickest_mixed_layer_angstrom": 0.0, "contact_atoms": 28, "contact_atoms_over_3.6_angstrom_from_the_semiconductors": 20, "structure_from_the_learned_potential": {"lattice_angstrom": [[0.0, 5.61, 0.0], [-4.858, -2.805, 0.0], [-0.287, 0.214, 39.656]], "species": ["W", "Ir", "Ir", "W", "Ir", "Ir", "W", "W", "O", "O", "Zn", "O", "Zn", "Zn", "O", "O", "O", "Zn", "Zn", "Zn", "O", "O", "O", "Zn", "Zn", "Zn", "O", "O", "O", "Zn", "Zn", "Zn", "O", "O", "O", "Zn", "Zn", "Zn", "O", "O", "O", "Zn", "Zn", "Zn", "O", "O", "O", "Zn", "Zn", "Zn", "O", "O", "O", "Zn", "Zn", "Zn", "O", "O", "Zn", "Zn", "Zn", "O", "W", "Ir", "Ir", "W", "Ir", "Ir", "W", "W", "Ir", "Ir", "W", "W", "Ir", "Ir", "W", "W", "Ir", "Ir", "W", "W"], "cartesian_positions_angstrom": [[-2.483, 0.044, -15.158], [-0.118, 4.265, -15.057], [-0.12, 1.454, -15.049], [-2.501, 2.863, -15.071], [-3.147, 1.399, -13.003], [-3.138, -1.279, -12.985], [-0.9, 2.858, -12.882], [-0.647, 0.049, -12.807], [-0.159, 0.009, -10.853], [-1.456, 2.799, -10.838], [-3.201, 1.867, -10.262], [-3.258, -0.042, -10.517], [-1.677, 4.597, -10.054], [-4.835, -0.983, -10.009], [-3.238, 1.911, -8.272], [-1.603, 4.654, -8.115], [-0.017, 1.847, -8.079], [-3.234, 0.039, -7.56], [-1.648, 2.786, -7.477], [-4.837, 2.772, -7.482], [-3.238, 0.011, -5.579], [0.004, -0.005, -5.527], [-1.626, 2.802, -5.524], [0.01, 1.874, -4.906], [-1.631, 4.68, -4.902], [-3.24, 1.859, -4.887], [0.0, 1.87, -2.929], [-1.619, 4.675, -2.929], [-3.239, 1.87, -2.929], [-3.239, 0.0, -2.296], [0.0, 0.0, -2.296], [-1.619, 2.805, -2.296], [-3.239, 0.0, -0.316], [0.0, 0.0, -0.316], [-1.619, 2.805, -0.316], [0.0, 1.87, 0.316], [-1.619, 4.675, 0.316], [-3.239, 1.87, 0.316], [0.0, 1.87, 2.296], [-1.619, 4.675, 2.296], [-3.239, 1.87, 2.296], [-3.239, 0.0, 2.929], [0.0, 0.0, 2.929], [-1.619, 2.805, 2.929], [-3.238, 0.004, 4.922], [0.002, -0.002, 4.956], [-1.621, 2.806, 4.918], [-0.002, 1.891, 5.499], [-1.64, 4.663, 5.509], [-3.217, 1.86, 5.517], [-0.005, 1.883, 7.511], [-1.634, -0.941, 7.527], [-3.217, 1.873, 7.541], [-4.861, 2.805, 7.806], [-3.25, -0.001, 8.179], [-1.603, 2.812, 8.208], [-3.289, -0.026, 10.101], [-1.534, 2.82, 10.147], [-2.639, 1.532, 11.158], [-2.183, 4.316, 11.193], [-4.778, -0.423, 11.291], [-0.732, 0.255, 11.331], [-0.968, 0.268, 13.183], [-3.409, -1.118, 13.49], [-3.442, 1.657, 13.538], [-1.17, 3.092, 13.628], [-0.379, 1.664, 15.656], [-0.388, 4.49, 15.674], [-2.765, 0.266, 15.698], [-2.827, 3.077, 15.725], [-3.526, -1.124, 17.913], [-3.523, 1.665, 17.915], [-1.108, 3.078, 17.905], [-1.116, 0.276, 17.927], [-0.395, 1.679, 20.126], [-0.395, 4.475, 20.125], [-2.799, 0.269, 20.139], [-2.796, 3.074, 20.125], [-3.53, -1.134, 22.348], [-3.528, 1.669, 22.347], [-1.118, 3.077, 22.337], [-1.099, 0.271, 22.325]]}, "structure_relaxed_in_r2scan": {"lattice_angstrom": [[0.0, 5.61, 0.0], [-4.858, -2.805, 0.0], [-0.279, 0.054, 39.614]], "species": ["W", "Ir", "Ir", "W", "Ir", "Ir", "W", "W", "O", "O", "Zn", "O", "Zn", "Zn", "O", "O", "O", "Zn", "Zn", "Zn", "O", "O", "O", "Zn", "Zn", "Zn", "O", "O", "O", "Zn", "Zn", "Zn", "O", "O", "O", "Zn", "Zn", "Zn", "O", "O", "O", "Zn", "Zn", "Zn", "O", "O", "O", "Zn", "Zn", "Zn", "O", "O", "O", "Zn", "Zn", "Zn", "O", "O", "Zn", "Zn", "Zn", "O", "W", "Ir", "Ir", "W", "Ir", "Ir", "W", "W", "Ir", "Ir", "W", "W", "Ir", "Ir", "W", "W", "Ir", "Ir", "W", "W"], "cartesian_positions_angstrom": [[-2.487, 0.19, -15.073], [-0.147, 4.399, -15.024], [-0.129, 1.595, -15.01], [-2.507, 3.027, -15.024], [-3.242, 1.573, -12.983], [-3.239, -1.092, -12.911], [-0.948, 2.952, -12.843], [-0.672, 0.168, -12.836], [-0.128, -0.004, -10.818], [-1.479, 2.797, -10.788], [-3.218, 1.834, -10.285], [-3.235, -0.103, -10.654], [-1.64, 4.606, -10.031], [-4.824, -1.0, -10.031], [-3.235, 1.866, -8.279], [-1.603, 4.637, -8.084], [-0.005, 1.829, -8.083], [-3.234, 0.012, -7.543], [-1.644, 2.755, -7.495], [-4.823, 2.754, -7.492], [-3.236, -0.004, -5.563], [0.01, -0.02, -5.528], [-1.625, 2.785, -5.53], [0.008, 1.859, -4.911], [-1.624, 4.663, -4.911], [-3.236, 1.849, -4.889], [0.0, 1.87, -2.929], [-1.619, 4.675, -2.929], [-3.239, 1.87, -2.929], [-3.239, 0.0, -2.296], [0.0, 0.0, -2.296], [-1.619, 2.805, -2.296], [-3.239, 0.0, -0.316], [0.0, 0.0, -0.316], [-1.619, 2.805, -0.316], [0.0, 1.87, 0.316], [-1.619, 4.675, 0.316], [-3.239, 1.87, 0.316], [0.0, 1.87, 2.296], [-1.619, 4.675, 2.296], [-3.239, 1.87, 2.296], [-3.239, 0.0, 2.929], [0.0, 0.0, 2.929], [-1.619, 2.805, 2.929], [-3.235, 0.01, 4.915], [0.005, 0.001, 4.947], [-1.619, 2.811, 4.91], [0.001, 1.897, 5.51], [-1.637, 4.667, 5.522], [-3.212, 1.866, 5.534], [-0.0, 1.889, 7.511], [-1.627, -0.934, 7.529], [-3.21, 1.885, 7.547], [-4.855, 2.813, 7.824], [-3.244, 0.006, 8.203], [-1.591, 2.82, 8.239], [-3.3, 0.0, 10.113], [-1.529, 2.843, 10.167], [-2.607, 1.536, 11.176], [-2.227, 4.321, 11.219], [-4.774, -0.317, 11.353], [-0.775, 0.248, 11.345], [-0.946, 0.262, 13.193], [-3.443, -1.137, 13.513], [-3.471, 1.618, 13.546], [-1.244, 3.067, 13.654], [-0.388, 1.639, 15.67], [-0.397, 4.473, 15.678], [-2.778, 0.243, 15.722], [-2.831, 3.044, 15.75], [-3.54, -1.142, 17.912], [-3.54, 1.647, 17.916], [-1.128, 3.054, 17.895], [-1.123, 0.249, 17.945], [-0.388, 1.654, 20.13], [-0.391, 4.454, 20.136], [-2.793, 0.254, 20.149], [-2.799, 3.058, 20.131], [-3.538, -1.144, 22.366], [-3.542, 1.66, 22.367], [-1.139, 3.052, 22.35], [-1.117, 0.252, 22.32]]}}], "notes_on_the_results": {"notes": ["at electron barriers under 0.37 eV the Fermi level is inside r²SCAN's own conduction band, whose electrons may hold the barrier up"]}, "run_times": ["structure search with the learned potential PET-MAD, 2 runs (82 to 104 atoms): 355 to 403 s each on 16 vCPUs (AMD EPYC, Intel Xeon).", "r²SCAN relaxation in our DFT code, 2 runs (82 to 104 atoms): 192 to 319 s each on 16 vCPUs (Intel Xeon).", "r²SCAN single point in our DFT code (104 atoms): 402 s on 16 vCPUs (Intel Xeon).", "r²SCAN single point in our DFT code (82 atoms): 160 s on 16 vCPUs (Intel Xeon)."]}